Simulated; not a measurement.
{"fragment": "SiClCH3", "formula": "SiCH3Cl", "face": "TiSi(210)", "about": "Part of a network of reactions for the thermal atomic layer deposition of TiSi on itself. The slab was cut from the crystal at rev-vdW-DF2's lattice (a = 6.520, b = 3.632, c = 4.994 Å), and is 8.2 Å thick, with its lowest 56% of atoms held and Si outermost. In rev-vdW-DF2 it had the lowest surface energy of 38 endings of 9 low-index faces that aren't polar, each in its smallest cell, at chemical potentials midway between those of the film's equilibria with its two neighbouring solids. In rev-vdW-DF2's tests of this slab with Cl, CO and an adatom, a finer k-mesh than the energies' moved an energy of adsorption by up to 0.005 eV (0.3%), a wider cell (where the site was the same) by 0.006 eV (0.4%), and more held layers by 0.03 eV (1.6%), where the percentages are of those energies' mean size.", "method": "Plane-wave PAW DFT. rev-vdW-DF2 made the structures and vibrations, from starts that learned potentials proposed, and r²SCAN+rVV10, optB88-vdW and RPBE are single points on those structures. optB88-vdW is close kin to rev-vdW-DF2, so their agreement shows little, and RPBE has no dispersion, so it binds large fragments too weakly. A star marks what is adsorbed. Each fragment is alone in its cell on a clean face, where a film that grows is crowded and rough. Energies are electronic, with no zero-point energy unless they say so. The slab is Ti32Si32, with its lowest 36 atoms held, in a cell of 0.97 nm² by 25 Å, with a dipole correction. Its k-mesh is 2×2 shifted for structures and 3×3 shifted for energies, which are extrapolated from a Gaussian smearing of 0.2 eV. Each energy had a search for lower electronic states. rev-vdW-DF2's also tested for a magnet, and the other methods have spin only where it found one. Free molecules and solids were relaxed in rev-vdW-DF2 too, in cells and meshes of their own, and each method has one cutoff for them and the slab. Atoms count as bonded within 1.22 times the sum of their covalent radii plus 0.1 Å, and hollows of different stacking aren't told apart. Wavenumbers are with the slab held still, so by the reduced mass the stretch of a bond to one of its atoms is too low, by up to about half where that atom is much the lighter.", "search": "The learned potential PET-MAD relaxed 112 starts, which were made by docking it at random sites. It then tried 64 changes to the lowest. Another learned potential relaxed 144 more starts. DFT relaxed 5 of the proposed structures.", "known_errors": ["Against 9 binding energies of H, O and small molecules on Ru, Rh and Ir, derived from measurements, the mean absolute error was 0.33 eV (29% of the mean size) in rev-vdW-DF2, 0.49 (43%) in r²SCAN+rVV10, 0.33 (29%) in optB88-vdW and 0.29 (25%) in RPBE. In rev-vdW-DF2, all of them were too strong. RPBE's error is mostly that of NH₃ and two alkanes, which it binds too weakly or not at all. In rev-vdW-DF2, 7 differences between them of over 0.2 eV (0.61 on average) were 25% off, and 100% had the right sign. So rev-vdW-DF2 missed our pass mark (0.2 eV and 25%, with differences under 50% off and 85% right in sign). Trends between faces are barely tested. No measured case had a halogen, a precursor or a large ligand, or was on Mo or a compound.", "A random 75 early fragments were searched again, about three times as hard and from another seed. In rev-vdW-DF2 that found a state over 0.1 eV lower (3% of a mean formation energy) in 6 of them, by at most 0.8 eV. The larger ones among them had had about 50 to 65 starts on PET-MAD, where later ones have 112."], "first_starts_that_became_something_else_on_PET-MAD": {"SiCH3* + Cl*": 2}, "formation_energy_eV": {"reaction": "CH4(g) + SiH4(g) + HCl(g) → SiClCH3* + 3 H2(g)", "rev-vdW-DF2": -1.48, "r²SCAN+rVV10": -1.41, "optB88-vdW": -1.46, "RPBE": -0.55, "range": "0.93 eV, 76% of their mean size (0.07 eV without RPBE)", "signs": "agree"}, "in_rev-vdW-DF2": {"bonded": "Si to 1 Si and 2 Ti; Cl to 1 Ti", "bonds_to_the_slab_Å": {"Si5–Si(s)": [2.45], "Si5–Ti(s)": [2.47, 2.98], "Cl6–Ti(s)": [2.51]}, "own_bonds_Å": {"C1–H2": 1.1, "C1–H3": 1.1, "C1–H4": 1.1, "C1–Si5": 1.89, "Si5–Cl6": 2.28}, "bader_charge_e": -0.4, "bader_charges_e": {"C1": -0.69, "H2": 0.02, "H3": 0.03, "H4": 0.03, "Si5": 0.93, "Cl6": -0.71}, "work_function_eV": {"clean": 4.59, "with_it": 4.36}, "d_band_centre_of_the_bonded_atoms_when_clean_eV": 1.05, "largest_move_of_a_slab_atom_Å": 0.19, "wavenumbers_cm-1": "74 83 87 148 167 189 209 250 313 667 738 763 1213 1390 1397 2935 3013 3035", "poses_and_their_eV_above_it_on_the_structures_mesh": [["Si to 1 Si and 2 Ti; Cl to 1 Ti", 0.0], ["Si to 1 Si and 2 Ti; Cl to 1 Ti", 0.05], ["Si to 1 Si and 2 Ti; Cl to 1 Ti", 0.22], ["Si to 1 Si and 1 Ti; Cl to 1 Ti", 0.29]], "structure_Å": "C1 0.00 0.00 3.07; H2 0.84 0.68 2.85; H3 -0.66 0.49 3.81; H4 0.39 -0.93 3.50; Si5 -0.96 -0.29 1.47; Cl6 -2.25 -2.02 2.21; Ti(s) -1.32 0.58 -0.82; Ti(s) -1.95 -2.52 -0.24; Si(s) 0.49 -1.60 -0.01"}, "run_times": ["a search for a fragment's poses with the learned potential PET-MAD (70 atoms): 298 s on 16 vCPUs (AMD EPYC).", "relaxations with a learned potential, and not DFT (70 atoms): 23 s on one shared H100.", "rev-vdW-DF2 relaxation of a slab, 6 runs (64 to 70 atoms): 52 to 197 s each on 16 vCPUs (AMD EPYC, Intel Xeon).", "rev-vdW-DF2 single point on a slab, with a search for lower electronic states, 3 runs (64 to 70 atoms): 60 to 250 s each on 16 vCPUs (AMD EPYC, Intel Xeon).", "r²SCAN+rVV10 single point on a slab, with a search for lower electronic states, 2 runs (64 to 70 atoms): 161 to 346 s each on 16 vCPUs (Intel Xeon).", "optB88-vdW single point on a slab, with a search for lower electronic states, 2 runs (64 to 70 atoms): 72 to 112 s each on 16 vCPUs (Intel Xeon).", "RPBE single point on a slab, with a search for lower electronic states, 2 runs (64 to 70 atoms): 32 to 77 s each on 16 vCPUs (Intel Xeon).", "rev-vdW-DF2 force constants of an adsorbate by finite differences in the DFT code (70 atoms): 525 s on 16 vCPUs (AMD EPYC)."]}